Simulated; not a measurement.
{"formula": "LiLaGe", "space_group": "P-62m", "property": "band gap", "method": {"name": "HSE06, without phonons or spin–orbit coupling", "program": "dft", "known_error": "In our tests HSE06 closed several narrow gaps, of up to 0.3 eV, and an optical one of 0.75 eV. A zero can also be false where the real crystal has a lower symmetry."}, "caution": "The crystal's structure or ground state is in some doubt; see the notes after the results.", "values": {"band_gap_eV": 0.0}, "structure": {"cell": {"a": 7.477, "c": 4.446}, "sites": [["Li", "3f", 0.2311, 0, 0], ["La", "3g", 0.5834, 0, 0.5], ["Ge", "1b", 0, 0, 0.5], ["Ge", "2c", "1/3", "2/3", 0]], "relaxed_in": "r²SCAN", "starting_structure": "a calculated one from the Open Quantum Materials Database"}, "ground_state": {"method": "r²SCAN", "program": "dft", "energy_above_hull_meV_per_atom": 0, "band_gap_eV": 0.0, "magnetic_order": "none"}, "notes_on_the_results": {"notes": ["The bands touch, cross or nearly do, so any gap is under 0.05 eV.", "The band edges aren't followed once the gap has closed, so how far the bands overlap or have crossed is unknown.", "The remaining notes are on the crystal's structure and ground state.", "The ground state's bands, in r²SCAN, touch or overlap only slightly, and that functional can close a real gap."]}, "run_times": {"this_property": ["HSE06 single point with band energies (9 atoms, 96 k-points, bands at 5 k-points): 38 s on 16 vCPUs (Intel Xeon)."]}}